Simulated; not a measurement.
{"formula": "Ba2PrSbO6", "space_group": "R-3", "property": "Seebeck coefficient against doping and temperature", "of": {"carriers": "electrons"}, "method": {"name": "Boltzmann equation at a constant relaxation time, on r²SCAN's bands with spin–orbit coupling", "program": "VASP 6.6.1 and BoltzTraP2 26.3.1", "known_error": "In our only tests with gaps over 1 eV in r²SCAN, on three oxides and TiCoSb, whose gaps reach 2.2 eV, it fell short of all 14 measured coefficients, typically by a third."}, "notes": ["The bands are VASP's, with its own PAW files, since our DFT code can't give spin–orbit coupling with the PAW files that we made to hold 4f in the core. So their gap without the coupling can differ from the ground state's.", "BoltzTraP2 interpolated the bands from 383 k-points that symmetry leaves distinct, and misses further points near the edges by about 1 meV.", "Each mass is that of one parabolic band with as many electrons and the same conductivity or Seebeck coefficient.", "The values without an axis are for grains of all orientations side by side.", "While one sign of carrier conducts, the coefficient depends on how the relaxation time changes with energy, and not on its length. The second set of values has scattering in proportion to the density of states, which in doped crystals missed measurements by more, nearly always falling short, and sometimes had the wrong sign.", "The highest power factor is sought among the dopings of 10¹⁷ to 10²¹ per cm³ that give the coefficient the carriers' own sign, and leave the Fermi level within 0.5 eV of the gap.", "Doping only moves the Fermi level in the static crystal's bands, which is crude at 10²¹ per cm³. Phonon drag and polarons are left out, and whether the crystal can be so doped or so heated isn't calculated.", "The remaining notes are on the crystal's structure and ground state.", "Pr is calculated as trivalent, with its 4f electrons held in the core, so their moment and levels are left out. Its PAW file is pslibrary's, regenerated with an added f projector that was set by agreement with VASP.", "Pr's filled 4f level can really lie above the anions' bands, and narrow the gap greatly.", "The gap in r²SCAN is usually too narrow, unless a real 4f level lies inside it.", "The ground state's values with spin–orbit coupling are our DFT code's without it, plus the changes that VASP finds in r²SCAN, since our DFT code can't add it with our PAW files that hold 4f electrons in the core."], "values": {"net_doping_per_cm3": [1e+18, 1e+19, 1e+20, 1e+21], "seebeck_coefficient_microvolt_per_K": {"300 K": [-518, -322, -144, -39], "600 K": [-612, -414, -223, -75], "900 K": [-666, -468, -273, -105]}, "seebeck_coefficient_with_scattering_by_density_of_states_microvolt_per_K": {"300 K": [-458, -265, -102, -15], "600 K": [-554, -357, -171, -32], "900 K": [-607, -409, -216, -52]}, "seebeck_coefficient_by_axis_microvolt_per_K": {"a": {"300 K": [-518, -322, -144, -39], "600 K": [-612, -414, -223, -75], "900 K": [-666, -468, -273, -105]}, "c": {"300 K": [-518, -323, -145, -39], "600 K": [-612, -415, -224, -75], "900 K": [-666, -468, -273, -105]}}, "conductivity_over_relaxation_time_1e18_per_ohm_m_s": {"300 K": [0.054, 0.54, 5.3, 45], "600 K": [0.051, 0.51, 5.1, 44], "900 K": [0.048, 0.48, 4.7, 41]}, "conductivity_over_relaxation_time_by_axis_1e18_per_ohm_m_s": {"a": {"300 K": [0.055, 0.55, 5.4, 46], "600 K": [0.052, 0.52, 5.2, 44], "900 K": [0.049, 0.49, 4.8, 42]}, "c": {"300 K": [0.052, 0.52, 5.1, 44], "600 K": [0.05, 0.5, 4.9, 42], "900 K": [0.046, 0.46, 4.6, 39]}}, "fermi_level_above_the_conduction_band_bottom_eV": {"300 K": [-0.09, -0.03, 0.06, 0.27], "600 K": [-0.24, -0.12, 0.02, 0.26], "900 K": [-0.41, -0.23, -0.04, 0.24]}, "conductivity_mass_in_electron_masses": {"300 K": [0.52, 0.52, 0.53, 0.62], "600 K": [0.55, 0.55, 0.56, 0.65], "900 K": [0.59, 0.59, 0.59, 0.69]}, "seebeck_mass_in_electron_masses": {"300 K": [1.2, 1.2, 1.2, 1.3], "600 K": [1.3, 1.3, 1.3, 1.3], "900 K": [1.3, 1.3, 1.3, 1.3]}, "highest_power_factor_over_relaxation_time_1e10_W_per_m_K2_s": {"300 K": 11, "600 K": 30, "900 K": 50}, "doping_at_that_power_factor_per_cm3": {"300 K": 1e+20, "600 K": 3e+20, "900 K": 5e+20}, "seebeck_coefficient_at_that_power_factor_microvolt_per_K": {"300 K": -130, "600 K": -139, "900 K": -152}, "gap_of_these_bands_eV": 4.75}, "structure": {"cell": {"a": 6.116, "c": 14.831}, "sites": [["Ba", "6c", 0, 0, 0.2514], ["Pr", "3a", 0, 0, 0], ["Sb", "3b", 0, 0, 0.5], ["O", "18f", 0.0296, 0.4686, 0.2441]], "relaxed_in": "r²SCAN", "starting_structure": "a calculated one from the Materials Project"}, "ground_state": {"method": "r²SCAN", "program": "our DFT code", "energy_above_hull_meV_per_atom": 0, "magnetic_order_without_4f_moments": "none"}, "notes_on_the_results": {"notes": ["The bands have a gap of 4.75 eV, against a gap of 4.75 eV without spin–orbit coupling. The 4f electrons of Pr are held in the core. That leaves out their moments, which would scatter the carriers, and their levels, which may lie in the gap and trap them.", "Within 0.3 eV of their bottom, the conduction bands have minima at the zone-boundary point k = (0, 0.5, 1) (3 valleys) and at Γ (one valley, 0.03 eV higher). Here k is in the reciprocal axes of the conventional cell. Valleys with a barrier of under 15 meV between them count as one."]}, "run_times": {"this_property": ["VASP, r²SCAN single point, 2 runs (10 atoms): 77 s (3×3×3 k-mesh, light settings) and 3.5 min (5×5×5 k-mesh) on 4 vCPUs (AMD EPYC).", "VASP, r²SCAN single point with band energies (10 atoms, 4×4×4 k-mesh, bands at 108 k-points): 13 min on 4 vCPUs (AMD EPYC).", "VASP, r²SCAN+SOC single point with band energies, 3 runs (10 atoms, 4×4×4 k-mesh): from 8.6 min (bands at 40 k-points) to 37 min (bands at 210 k-points) on 16 vCPUs (AMD EPYC), summing to 76 min.", "BoltzTraP2, band interpolation and Boltzmann transport (10 atoms, 32 bands, 383 irreducible k-points): 14 s on 4 vCPUs (AMD EPYC).", "BoltzTraP2, band interpolation and search for valleys (10 atoms, 32 bands, 383 irreducible k-points): 5 s on 4 vCPUs (AMD EPYC).", "Together these used 21 vCPU-hours."]}}